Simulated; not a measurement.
{"formula": "RbSbTeO6", "space_group": "P312", "property": "Bader charges", "method": {"name": "r²SCAN, with Bader's analysis of the density", "program": "our DFT code", "known_error": "In our tests on over 100 crystals, our DFT code's and VASP's mean charges of an element differed by 0.01 e in the median, and by about 0.3 e at most, in perchlorates, where our DFT code's match a calculation with all the electrons."}, "notes": ["A Bader charge is not an oxidation state: in a salt it's usually smaller, and in an alloy it also counts how the atoms share the space.", "Our own script averages the atoms' charges, and gives any maximum of the density on a bond between two like atoms of a non-metal or metalloid to those atoms.", "The values leave out spin–orbit coupling.", "The remaining notes are on the crystal's structure and ground state.", "The gap in r²SCAN is typically 20 to 30% too narrow, by our tests."], "structure": {"cell": {"a": 5.255, "c": 6.38}, "sites": [["Rb", "1a", 0, 0, 0], ["Sb", "1d", "1/3", "2/3", 0.5], ["Te", "1f", "2/3", "1/3", 0.5], ["O", "6l", 0.3887, 0.0083, 0.6728]], "relaxed_in": "r²SCAN", "starting_structure": "a calculated one from the Alexandria database"}, "values": {"mean_charges_e": {"Rb": 0.91, "Sb": 3.04, "Te": 3.39, "O": -1.22}, "mean_basin_volumes_Å3": {"Rb": 27.3, "Sb": 9.3, "Te": 8.8, "O": 16.3}}, "ground_state": {"method": "r²SCAN", "program": "our DFT code", "energy_above_hull_meV_per_atom": 24, "magnetic_order": "none"}, "notes_on_the_results": {"notes": ["The basins leave out 6% of the cell, where the density is under 0.001 electrons per bohr³.", "The remaining notes are on the crystal's structure and ground state.", "The crystal lies 24 meV per atom above another structure of this formula, one from our own calculations in space group Imma."]}, "run_times": {"this_property": ["Our DFT code, r²SCAN single point with Bader charges (9 atoms, 294 k-points): 20 s on 4 vCPUs (Intel Xeon)."]}}